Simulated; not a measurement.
{"formula": "MnAlF5", "space_group": "Immm", "property": "magnetic ordering temperature, exchange couplings and magnons", "method": {"name": "r²SCAN+U (U = 1.7 eV on Mn) fit to collinear orders' energies, with a classical Monte Carlo", "program": "The DFT code and UppASD 6.0.2", "known_error": "On oxides and fluorides with a U it was mostly too low, and came within a quarter of the measured ordering temperature for 7 of 9 in our first test but only 1 of 11 in a second, where it gave 0.1 to 2 times the measured one, and it was far too high for a ferromagnetic iodide."}, "notes": ["The couplings are from the energies of collinear orders, with the relaxed crystal held. 18 runs were made, in cells of up to 28 atoms. The k-meshes have 30 to 80 points.", "The Curie–Weiss temperature is much rougher than an ordering temperature, and can have the wrong sign where couplings compete.", "A coupling's neighbours are the number of such pairs that an atom of its first site has, on average.", "With the same couplings, quantum spins S would have mean-field and Curie–Weiss temperatures (S + 1)/S times as large as these classical ones.", "With a U the couplings and magnons may still be too strong. Classical spins order too low, which can hide that in the temperature.", "The remaining notes are on the crystal's structure and ground state.", "In our tests on five chlorides and bromides, the gap in r²SCAN with a U was up to 1.5 eV too narrow. We have tested no fluoride, whose gap may be several eV too narrow.", "r²SCAN+U can choose the wrong magnetic order, or give one to a crystal that really has none."], "caution": "Some of these results are doubtful; see the notes after them.", "structure": {"cell": {"a": 3.593, "b": 6.26, "c": 7.597}, "sites": [["Mn", "2a", 0, 0, 0], ["Al", "2c", 0.5, 0.5, 0], ["F", "2d", 0.5, 0, 0.5], ["F", "4h", 0, 0.2909, 0.5], ["F", "4i", 0, 0, 0.266]], "relaxed_in": "r²SCAN+U (U = 1.7 eV on Mn)", "starting_structure": "a calculated one from the Alexandria database"}, "values": {"neel_temperature_K": 0.65, "mean_field_temperature_K": 4.8, "curie_weiss_temperature_K": -6.0, "model_keeps_the_order": true, "magnon_bandwidth_meV": 0.55, "fastest_magnon_speed_km_per_s": 0.28, "mean_spins_with_what_they_induce_μB": {"Mn": 5.0}, "chief_couplings": [{"pair": "Mn–Mn", "distance_Å": 3.59, "neighbours": 2, "spins": "opposed", "J_meV": -0.61}, {"pair": "Mn–Mn", "distance_Å": 5.24, "neighbours": 8, "spins": "half opposed", "J_meV": -0.04}, {"pair": "Mn–Mn", "distance_Å": 6.26, "neighbours": 2, "spins": "opposed", "J_meV": -0.01}, {"pair": "Mn–Mn", "distance_Å": 7.19, "neighbours": 2, "spins": "parallel", "J_meV": -0.01}]}, "measured": ["Measured on MnAlF5 (phase not stated): Curie-Weiss temperature -6 K (magnetic susceptibility).", "Measured on MnAlF5 (Ama2): Curie-Weiss temperature -6 K (magnetic susceptibility).", "Measured on MnAlF5 (phase not stated): Néel temperature 2.35 K (NMR).", "Measured on MnAlF5 (Ama2): Néel temperature 2.35 K (neutron diffraction)."], "ground_state": {"method": "r²SCAN+U", "program": "dft", "energy_above_hull_meV_per_atom": 14, "magnetic_order": "antiferromagnetic"}, "notes_on_the_results": {"notes": ["They are fitted to E = −Σ J e·e over pairs of unit vectors, so a positive J favours parallel spins. There are 6 couplings, out to 7.3 Å, which take in those of longer bonds. Of the couplings, 2 are too small to tell from none, and taken as none. The fit misses the energies by 0.00 meV per spin, where those energies span 1.4 meV per spin.", "All of one atom's couplings add up to: Mn +1.24 meV. In such a sum each counts as positive where it favours this order. In the model, parallel spins lie 1.4 meV per spin above this order, with the structure held.", "In the model this order is stable against every small turn, so no spiral, canting or other order lies lower.", "In one direction its order has next to no stiffness, since its layers or chains are hardly coupled or since couplings cancel, and a lone layer or chain of such spins never quite orders. So the Monte Carlo's figure is only an estimate: the temperature at which the order spreads across the finite sample that was simulated, or across one of its layers. Whether and where the real crystal orders would depend on its anisotropy and on quantum fluctuations, which are left out.", "The magnons are from linear spin-wave theory without anisotropy. The long waves' speed in the slowest direction couldn't be settled."]}, "run_times": {"this_property": ["r²SCAN+U single point, 8 runs (14 atoms, spin-polarised): from 8 s (60 k-points) to 21 s (63 k-points) on 4 vCPUs, summing to 1.9 min.", "r²SCAN+U single point, 10 runs (28 atoms, 30 k-points, spin-polarised): 6 to 11 s each on 16 vCPUs (AMD EPYC), summing to 79 s.", "UppASD, classical Heisenberg Monte Carlo temperature scan with the model's ground state and spin waves (2 spins and 14 couplings per cell, supercells of some thousands of spins): 17 s on 16 vCPUs (Intel Xeon).", "Together these used 33 vCPU-minutes."]}}